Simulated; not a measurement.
{"step": "CH3CH2I* → C2H5* + I*", "face": "Ni(111)", "about": "Part of a network of reactions for the thermal atomic layer deposition of Ni on itself. The slab was cut from the crystal at rev-vdW-DF2's lattice (a = 3.497 Å), and is 6.1 Å thick, with its lowest 50% of atoms held. It's a magnet in rev-vdW-DF2, with up to 0.7 μB on an atom, and the learned potentials that proposed its structures take no spin. In rev-vdW-DF2's tests of this slab with Cl, CO and an adatom, a finer k-mesh than the energies' moved an energy of adsorption by up to 0.01 eV (0.8%), a wider cell (where the site was the same) by 0.007 eV (0.4%), and more held layers by 0.01 eV (0.6%), where the percentages are of those energies' mean size. r²SCAN+rVV10 makes the clean slab a stronger magnet than rev-vdW-DF2 does (0.81 μB an atom against 0.65), and can stand apart on it: counted from CH₄ and H₂, it puts a C atom 0.48 eV higher, against at most 0.13 on the pure metals without spin.", "method": "Plane-wave PAW DFT in our DFT code. rev-vdW-DF2 made the structures and vibrations, from starts that learned potentials proposed, and r²SCAN+rVV10, optB88-vdW and RPBE are single points on those structures. optB88-vdW is close kin to rev-vdW-DF2, so their agreement shows little, and RPBE has no dispersion, so it binds large fragments too weakly. A star marks what is adsorbed. Each fragment is alone in its cell on a clean face, where a film that grows is crowded and rough. Energies are electronic, with no zero-point energy unless they say so. The slab is Ni64, with its lowest 32 atoms held, in a cell of 0.85 nm² by 22.5 Å, with a dipole correction. Its k-mesh is 2×2 shifted for structures and 3×3 shifted for energies, which are extrapolated from a Gaussian smearing of 0.2 eV. Each energy had a search for lower electronic states. rev-vdW-DF2's also tested for a magnet, and the other methods have spin only where it found one. Wavenumbers are with the slab held still, so by the reduced mass the stretch of a bond to one of its atoms is too low, by up to about half where that atom is much the lighter. Reactants and products are each at their lowest found, and apart, from runs that aren't among those timed here. Free molecules and solids were relaxed in rev-vdW-DF2 too, in cells and meshes of their own, and each method has one cutoff for them and the slab. Atoms count as bonded within 1.22 times the sum of their covalent radii plus 0.1 Å, and hollows of different stacking aren't told apart.", "search": "The learned potential PET-MAD began 18 scans and 40 guesses with the bonds half made, and refined the lowest, which it also tried at 24 other places. Another learned potential climbed from 32 copies of the lowest tops. DFT tried 1 of the lowest paths, and a lower one may exist. Moves between sites and conformers are taken to be faster than the step. One calculator jumped between all these structures, which is the likely cause of any warning on its trajectory's energy.", "known_errors": ["Against 15 barriers of small molecules on Ru, Rh, Ir and NiAl, derived from measurements (three are those of functionals that match molecular beams, one of them RPBE), the mean absolute error was 0.41 eV (46% of the mean size) in rev-vdW-DF2, 0.50 (55%) in r²SCAN+rVV10, 0.35 (39%) in optB88-vdW and 0.16 (18%) in RPBE. On average rev-vdW-DF2 put the 7 from the gas 0.56 eV (77%) too low, the 5 splittings on the surface 0.29 eV (31%) too low and the 3 recombinations 0.28 eV (22%) too high. In rev-vdW-DF2, 29 differences between them of over 0.2 eV (0.87 on average) were 58% off, and 86% had the right sign. So rev-vdW-DF2 missed our pass mark (0.2 eV and 25%, with differences under 50% off and 85% right in sign). RPBE met it. Trends between faces are barely tested. No measured case had a halogen, a precursor or a large ligand, or was on Mo or a silicide.", "A random 162 steps were searched again on PET-MAD alone, about three times as hard and from another seed. In rev-vdW-DF2 its top was over 0.1 eV lower (about 14% of a typical barrier) in 24, and that much higher in 11. Only 10 of the lower ones were converged saddles that lead to the products, and those were at most 0.5 eV lower.", "As a test of the program alone, VASP made r²SCAN+rVV10 single points on the same structures for 1099 steps of smaller fragments without spin. Its barriers differed from our DFT code's by a mean 0.004 eV (0.6% of their mean size), and by at most 0.03."], "outcome": "On the lowest proposed path DFT couldn't converge this step's saddle, so the barrier is only an estimate, which may be too high or too low. The top is no stationary point: DFT relaxed it with its reacting coordinates held where PET-MAD's path was highest, and with springs on any other bond within the adsorbate that was about to part. ", "reaction_energy_eV": {"rev-vdW-DF2": -1.13, "r²SCAN+rVV10": -1.47, "optB88-vdW": -1.04, "RPBE": -0.8, "range": "0.67 eV, 60% of their mean size (0.43 eV without RPBE)", "signs": "agree"}, "in_rev-vdW-DF2": {"apart": {"CH3CH2I*": "I to 3 Ni", "C2H5*": "C to 3 Ni", "I*": "I to 3 Ni"}, "at_the_top": {"bonds_to_the_slab_Å": {"I8–Ni(s)": [2.48, 2.49, 2.67]}, "own_bonds_Å": {"C1–H2": 1.1, "C1–H3": 1.11, "C1–H4": 1.1, "C1–C5": 1.49, "C5–H6": 1.09, "C5–H7": 1.13, "C5–I8": 2.57}, "bader_charge_e": 0.01, "bader_charges_e": {"C1": 0.03, "H2": 0.0, "H3": 0.03, "H4": 0.02, "C5": -0.16, "H6": 0.04, "H7": 0.02, "I8": 0.03}, "work_function_eV": {"clean": 5.33, "with_it": 4.25}, "d_band_centre_of_the_bonded_atoms_when_clean_eV": -1.46, "moment_of_the_cell_μB": {"clean": 41.45, "with_it": 40.37}, "largest_move_of_a_slab_atom_Å": 0.12, "wavenumbers_cm-1": "265i 44 53 72 101 124 136 195 223 590 800 896 1000 1073 1143 1334 1354 1405 1413 2542 2885 2924 3001 3057"}}, "notes": ["No barrier was sought between the gas and its adsorbed state."], "run_times": ["a search for a fragment's poses with the learned potential PET-MAD (72 atoms): 494 s on 16 vCPUs (AMD EPYC).", "a search for a step's saddles with the learned potential PET-MAD (72 atoms): 901 s on 16 vCPUs (Intel Xeon).", "rev-vdW-DF2 search for a saddle and its ends in our DFT code, with the learned potential PET-MAD choosing the steps, 2 runs (72 atoms): 384 to 4,554 s each on 16 vCPUs (AMD EPYC).", "rev-vdW-DF2 relaxation of a slab in our DFT code (64 atoms): 78 s on 16 vCPUs (AMD EPYC).", "rev-vdW-DF2 single point on a slab in our DFT code, with a search for lower electronic states, 3 runs (64 to 72 atoms): 145 to 384 s each on 16 vCPUs (AMD EPYC, Intel Xeon).", "r²SCAN+rVV10 single point on a slab in our DFT code, with a search for lower electronic states, 2 runs (64 to 72 atoms): 550 to 859 s each on 16 vCPUs (Intel Xeon).", "optB88-vdW single point on a slab in our DFT code, with a search for lower electronic states, 2 runs (64 to 72 atoms): 158 to 187 s each on 16 vCPUs (AMD EPYC).", "RPBE single point on a slab in our DFT code, with a search for lower electronic states, 2 runs (64 to 72 atoms): 316 to 366 s each on 16 vCPUs (Intel Xeon).", "searches for saddles and their ends with a learned potential, and not DFT (72 atoms): 28 s on one shared H100.", "rev-vdW-DF2 force constants of an adsorbate by finite differences in our DFT code, 2 runs (72 atoms): 806 to 1,348 s each on 16 vCPUs (Intel Xeon)."]}